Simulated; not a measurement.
{"formula": "Ba4AlSn3", "space_group": "Pmm2", "property": "Mössbauer parameters", "of": {"nucleus": "119Sn"}, "method": {"name": "r²SCAN", "program": "dft", "known_error": "These runs use the DFT code's usual PAW data, as the ground state did."}, "notes": ["The parameters are for atoms at rest. Velocities are for the γ ray of 23.87 keV. The splitting has the sign of eQVzz, for the excited level's tabulated quadrupole moment Q of −132 mb (Stone, IAEA, INDC(NDS)-0833, 2021). A site's number counts its element's sites in the structure's order.", "The hyperfine field rests on the calculated magnetic order, leaves out its orbital and dipolar parts, and isn't given as a value. At Sb in Pd₂MnSb it was 15% too large (Phys. Rev. C 13, OSTI 7362589).", "The isomer shift is against CaSnO₃ or SnO₂, from the density at the nucleus by a straight line that is fitted to the measured shifts of 27 sites. How well it ranks similar crystals hasn't been tested.", "Spin–orbit coupling is left out, which can move the gradients at and beside Sn. In our tests it moved some heavy elements' by next to nothing, and Bi's in Bi₂Se₃ by over half.", "The gradients are those of the magnetic state, whose order, uneven filling of the orbitals or slight distortion can give a site a gradient or an asymmetry that the structure's symmetry forbids.", "Where the asymmetry is near 1, the signs and Vzz's axis say little."], "caution": "The crystal's structure or ground state is in some doubt; see the notes after the results.", "structure": {"cell": {"a": 4.671, "b": 5.317, "c": 12.749}, "sites": [["Ba", "1a", 0, 0, 0], ["Ba", "1b", 0, 0.5, 0.4981], ["Ba", "1c", 0.5, 0, 0.2725], ["Ba", "1d", 0.5, 0.5, 0.7721], ["Al", "1a", 0, 0, 0.6997], ["Sn", "1b", 0, 0.5, 0.2077], ["Sn", "1c", 0.5, 0, 0.569], ["Sn", "1d", 0.5, 0.5, 0.065]], "relaxed_in": "r²SCAN", "starting_structure": "a calculated one from the Alexandria database"}, "values": {"sites": {"Sn1": {"isomer_shift_mm_per_s": 2.02, "quadrupole_splitting_mm_per_s": 1.78, "Vzz_1e21_V_per_m2": -20.1, "asymmetry": 0.65, "Vzz_axis": "along b", "contact_hyperfine_field_T": null}, "Sn2": {"isomer_shift_mm_per_s": 1.9, "quadrupole_splitting_mm_per_s": -0.68, "Vzz_1e21_V_per_m2": 7.18, "asymmetry": 0.96, "Vzz_axis": "along a", "contact_hyperfine_field_T": null}, "Sn3": {"isomer_shift_mm_per_s": 2.02, "quadrupole_splitting_mm_per_s": 1.81, "Vzz_1e21_V_per_m2": -20.5, "asymmetry": 0.63, "Vzz_axis": "along b", "contact_hyperfine_field_T": null}}, "mean_isomer_shift_mm_per_s": 1.98}, "ground_state": {"method": "r²SCAN", "program": "dft", "energy_above_hull_meV_per_atom": 42, "magnetic_order": "ferromagnetic", "kind_of_order_is_decided_in_this_method": false}, "notes_on_the_results": {"notes": ["At Sn1 the calculation gives a contact hyperfine field of +1.1 T, counted as positive along the crystal's net spin moment.", "At Sn2 the calculation gives a contact hyperfine field of +0.8 T, counted as positive along the crystal's net spin moment.", "At Sn3 the calculation gives a contact hyperfine field of −0.8 T, counted as positive along the crystal's net spin moment.", "The remaining notes are on the crystal's structure and ground state.", "The magnetic order is undecided, since no order with opposed spins was tried. DFT often gives a metal weak moments that the real one lacks, so this one's may not be real."]}, "run_times": {"this_property": ["r²SCAN single point with electric field gradients (8 atoms, 1,300 k-points, spin-polarised): 3.0 min on 16 vCPUs (Intel Xeon).", "r²SCAN single point with electric field gradients on a coarser k-mesh as a check (8 atoms, 616 k-points, spin-polarised): 3.1 min on 4 vCPUs (Intel Xeon).", "Together these used 60 vCPU-minutes."]}}